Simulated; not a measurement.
{"material": "amorphous Ti₆₃Bi₁₅Si₁₃Nb₉ oxide", "family": "optical oxide films and glasses", "design": {"base": "Ti", "second": "Si", "second_percent": 13, "third": "Nb", "third_percent": 9, "fourth": "Bi", "fourth_percent": 15}, "nominal_atomic_percent": {"Bi": 5.05, "Nb": 3.03, "O": 66.33, "Si": 4.38, "Ti": 21.21}, "method": "One cell of this glass, which learned potentials quenched from the melt and DFT then relaxed. One cell's values scatter about the glass's. Springs kept the hot anions from pairing. So fast a quench leaves more disorder than a real glass has, and the composition may really crystallise or unmix. VASP then calculated the cells in r²SCAN+rVV10 at one k-point, without spin. A cell counts as relaxed if no force is over 0.15 eV/Å. A learned potential proposes how the ions follow a strain or a field, and directions in which it slides are pinned. That can leave one cell's modulus a fifth too high. The moduli are Voigt's averages, an upper bound. Neighbours are counted within 1.32 times the cation's usual distance to its three nearest anions, and their means are over the cations. The mean bond length averages each kind of bond's median. The formation energy is from the elements' crystals and molecules, whose runs had their own cutoff and k-meshes, with no correction. The electrons' responses are plain r²SCAN's. ε∞ and the Born charges are from our DFT code, by perturbation theory on a 3×3×3 mesh, and the ions' part of κ from its r²SCAN+rVV10 forces at one k-point. For the charges and the ions' part, our DFT code first relaxed each cell's atoms and volume again, in r²SCAN+rVV10. ε∞, the other values and any relaxed structure shown are of the cells as VASP had relaxed them. The spectrum is VASP's, of independent electrons on a 2×2×2 mesh, with the empty bands raised by HSE06's shift. Tauc's line is fitted where α is 30,000 to 200,000 per cm, and no gap is given where it ends well below the cells' lowest transitions. The index is at 633 nm, from our DFT code's ε∞, with that spectrum's dispersion.", "check_against_measurements": {"summary": "Against measurements on dense films and bulk glasses of oxides and oxynitrides, this method's mean error, and its root-mean-square error in a change, were: density 1% low and 5% (45 cases); Young's modulus 18% low and 21% (29 cases); index 1% high and 3% (34 cases); dielectric constant κ 3% low and 37% (76 cases); Tauc gap 13% low and 23% (31 cases, and 1 with no value). Over amorphous materials of all sorts, they were 1% high and 2% for 50 bond lengths, and 1% high and 13% for 53 coordination numbers. No formation energy or thermal conductivity was compared. Those cases had ε∞, the Born charges and the forces from VASP, so the index and κ with our DFT code's haven't been compared with measurements.", "properties": {"density": {"bar": "met", "least_change_taken_as_resolved": "12%"}, "Young's modulus": {"bar": "missed, with an error in a change of 21% (23% among films), against a bar of 11% and 64% for predicting no change", "least_change_taken_as_resolved": "26%"}, "refractive index": {"bar": "missed, with an error in a change of 4.1% among films, against a bar of 3.5% and 19% for predicting no change", "least_change_taken_as_resolved": "7%"}, "dielectric constant κ": {"bar": "missed, with an error in a change of 37% (45% among films), against a bar of 15% and 90% for predicting no change", "least_change_taken_as_resolved": "57%"}, "Tauc gap": {"bar": "missed, with an error in a change of 23%, against a bar of 9% and 39% for predicting no change", "least_change_taken_as_resolved": "26%"}, "mean bond length": {"bar": "missed, with an error in a change of 2.7% among films, against a bar of 2% and 22% for predicting no change", "least_change_taken_as_resolved": "4%"}, "mean coordination number": {"bar": "missed, with an error in a change of 13% (15% among films), against a bar of 10% and 69% for predicting no change", "least_change_taken_as_resolved": "17%"}}}, "atoms_in_the_cell": {"Bi": 5, "Nb": 3, "O": 65, "Si": 4, "Ti": 21}, "density_g_per_cm3": 4.746, "youngs_modulus_gpa": 91.515, "mean_coordination": 5.394, "mean_bond_length_angstrom": 1.962, "formation_energy_ev_per_atom": -2.951, "static_dielectric_constant": 25.382, "refractive_index": 2.314, "tauc_gap_ev": 3.781, "bulk_modulus_gpa": 83.971, "shear_modulus_gpa": 34.708, "electronic_dielectric_constant": 5.049, "hse06_gap_between_levels_at_gamma_ev": 3.983, "failures": [], "structure_from_the_learned_potential": {"cubic_cell_side_angstrom": 10.682, "positions_angstrom": {"Bi": [[7.012, 4.463, 7.808], [6.186, 8.481, 9.794], [9.729, 1.917, 6.853], [9.91, 4.731, 4.423], [10.159, 4.482, 0.349]], "Nb": [[1.981, 4.591, 2.466], [6.65, 2.079, 4.669], [4.188, 5.064, 10.025]], "O": [[3.718, 0.374, 1.828], [10.047, 8.142, 1.357], [3.542, 8.08, 6.002], [5.688, 1.957, 3.015], [3.79, 2.803, 6.947], [5.439, 6.966, 3.969], [1.838, 7.956, 0.194], [0.165, 1.997, 0.153], [9.749, 10.167, 6.556], [0.2, 5.895, 6.171], [3.401, 5.518, 5.965], [10.345, 8.155, 8.609], [2.783, 2.384, 4.318], [9.028, 1.038, 1.726], [7.581, 9.15, 8.068], [7.087, 7.609, 1.848], [6.526, 8.75, 5.478], [5.383, 3.784, 4.975], [2.766, 1.633, 9.515], [6.056, 5.229, 2.305], [4.237, 9.532, 10.077], [6.07, 6.181, 10.519], [2.032, 6.744, 7.505], [3.604, 5.478, 1.07], [7.984, 6.478, 8.373], [6.761, 2.413, 6.683], [3.51, 6.802, 9.353], [10.326, 9.983, 3.823], [5.966, 0.959, 0.667], [4.857, 5.152, 8.125], [8.97, 7.56, 6.279], [1.107, 1.097, 2.668], [6.666, 5.872, 6.133], [2.423, 3.116, 1.378], [10.524, 6.785, 3.424], [5.339, 3.428, 10.231], [9.834, 0.801, 8.718], [8.38, 8.64, 3.78], [5.934, 10.058, 2.846], [9.175, 4.404, 7.306], [7.78, 2.289, 10.076], [3.679, 0.043, 7.383], [0.999, 8.339, 5.595], [8.136, 6.049, 3.848], [0.164, 5.875, 9.215], [2.145, 0.013, 5.07], [1.567, 4.72, 4.453], [0.155, 1.847, 4.784], [8.658, 10.013, 10.257], [0.921, 2.678, 7.436], [5.677, 1.199, 8.815], [8.506, 5.713, 1.15], [2.448, 6.659, 3.163], [5.479, 7.782, 7.909], [3.775, 4.594, 3.312], [7.724, 3.685, 4.35], [4.346, 8.029, 1.665], [1.942, 9.214, 8.251], [1.887, 10.459, 0.082], [1.907, 9.046, 2.486], [0.032, 3.891, 2.494], [2.587, 4.285, 9.408], [5.385, 0.793, 5.425], [1.031, 5.712, 1.142], [8.228, 1.086, 4.443]], "Si": [[6.908, 6.076, 1.228], [1.635, 1.287, 4.24], [5.289, 0.684, 2.113], [6.15, 2.011, 10.134]], "Ti": [[1.005, 7.575, 1.923], [9.762, 0.884, 3.358], [9.93, 8.905, 5.286], [1.711, 1.48, 0.88], [3.091, 9.337, 1.186], [3.566, 3.898, 5.014], [9.292, 9.652, 8.502], [9.112, 1.057, 10.563], [2.45, 2.884, 8.254], [6.579, 5.24, 4.273], [3.006, 10.446, 9.147], [4.229, 6.49, 2.622], [1.365, 7.402, 9.156], [8.948, 7.377, 2.55], [1.767, 6.496, 5.535], [3.974, 6.677, 7.494], [6.506, 8.564, 3.664], [7.139, 7.695, 6.792], [5.05, 1.413, 7.067], [2.497, 9.438, 6.359], [9.685, 6.18, 7.73]]}}, "structure_relaxed_by_dft": {"cubic_cell_side_angstrom": 10.68, "positions_angstrom": {"Bi": [[7.006, 4.477, 7.826], [6.211, 8.5, 9.809], [9.714, 1.898, 6.83], [9.911, 4.697, 4.448], [10.159, 4.477, 0.352]], "Nb": [[1.991, 4.566, 2.465], [6.633, 2.076, 4.67], [4.182, 5.069, 10.033]], "O": [[3.709, 0.378, 1.821], [10.037, 8.13, 1.355], [3.549, 8.084, 5.988], [5.655, 1.977, 3.024], [3.797, 2.806, 6.937], [5.455, 6.949, 3.97], [1.847, 7.951, 0.206], [0.172, 2.014, 0.147], [9.75, 10.181, 6.543], [0.198, 5.919, 6.155], [3.407, 5.529, 5.95], [10.356, 8.155, 8.574], [2.773, 2.394, 4.294], [9.037, 1.014, 1.71], [7.573, 9.165, 8.055], [7.073, 7.606, 1.857], [6.501, 8.75, 5.476], [5.381, 3.795, 4.97], [2.771, 1.63, 9.52], [6.074, 5.209, 2.32], [4.238, 9.525, 10.077], [6.057, 6.185, 10.523], [2.045, 6.734, 7.495], [3.598, 5.487, 1.092], [7.984, 6.499, 8.371], [6.736, 2.425, 6.682], [3.499, 6.8, 9.36], [10.324, 9.963, 3.817], [5.977, 0.974, 0.674], [4.842, 5.152, 8.129], [8.951, 7.573, 6.264], [1.1, 1.093, 2.654], [6.67, 5.88, 6.13], [2.44, 3.111, 1.37], [10.53, 6.819, 3.453], [5.346, 3.431, 10.222], [9.854, 0.789, 8.716], [8.353, 8.637, 3.781], [5.948, 10.081, 2.841], [9.185, 4.416, 7.317], [7.795, 2.287, 10.06], [3.655, 0.058, 7.38], [1.003, 8.336, 5.612], [8.172, 6.011, 3.826], [0.174, 5.894, 9.22], [2.141, 0.01, 5.053], [1.574, 4.71, 4.458], [0.149, 1.833, 4.777], [8.663, 9.994, 10.243], [0.938, 2.652, 7.422], [5.685, 1.187, 8.816], [8.507, 5.725, 1.141], [2.44, 6.672, 3.2], [5.474, 7.782, 7.915], [3.776, 4.599, 3.319], [7.73, 3.678, 4.387], [4.341, 8.047, 1.704], [1.95, 9.203, 8.242], [1.869, 10.449, 0.076], [1.89, 9.055, 2.488], [0.036, 3.886, 2.49], [2.581, 4.276, 9.419], [5.391, 0.773, 5.432], [1.037, 5.718, 1.167], [8.221, 1.084, 4.435]], "Si": [[6.904, 6.071, 1.232], [1.631, 1.283, 4.221], [5.28, 0.697, 2.112], [6.162, 2.014, 10.129]], "Ti": [[0.992, 7.574, 1.938], [9.746, 0.864, 3.347], [9.935, 8.895, 5.282], [1.716, 1.473, 0.865], [3.082, 9.327, 1.192], [3.557, 3.896, 5.027], [9.297, 9.64, 8.482], [9.124, 1.042, 10.54], [2.457, 2.879, 8.255], [6.589, 5.219, 4.276], [2.998, 10.437, 9.153], [4.215, 6.492, 2.645], [1.39, 7.394, 9.157], [8.944, 7.373, 2.569], [1.771, 6.505, 5.503], [3.971, 6.685, 7.484], [6.481, 8.564, 3.658], [7.122, 7.703, 6.788], [5.047, 1.404, 7.072], [2.504, 9.442, 6.355], [9.69, 6.193, 7.72]]}}, "run_times": ["r²SCAN response to a field in our DFT code, 8 runs (98 to 101 atoms): 29 to 36 s each on one H100.", "r²SCAN+rVV10 relaxation in our DFT code, 4 runs (98 to 101 atoms): 49 to 175 s each on 8 vCPUs (AMD EPYC, Intel Xeon).", "r²SCAN+rVV10 force constants in our DFT code, along moves proposed by the learned potential PET-MAD-S 1.6, 4 runs (98 to 101 atoms): 170 to 213 s each on 8 vCPUs (AMD EPYC, Intel Xeon)."]}